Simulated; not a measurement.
{"formula": "KYbP2O7", "space_group": "P2_1/c", "property": "band gap and magnetic moments under pressure", "method": {"name": "r²SCAN, from cells of slightly less and more volume with the shape and atoms relaxed, at 0 K", "program": "dft", "known_error": "In our tests of r²SCAN on nine mostly stiff crystals without moments, the gap's dE/d ln V was on average 1.0 eV from the measured one and its dE/dP 7 meV per GPa, though a soft crystal's error per GPa can be many times that, and those tests say nothing of a magnet's slopes."}, "notes": ["The slopes leave out spin–orbit coupling, which can change them.", "The remaining notes are on the crystal's structure and ground state.", "r²SCAN binds trivalent Yb too weakly, by about 0.6 eV for each Yb atom beyond its usual error, and divalent YbCl₂ by 0.4, in our tests against measurement. It also puts Yb's filled 4f levels too high, which narrows the gap of a compound of divalent Yb or closes it.", "Beside the open 4f shell of trivalent Ce, Eu or Yb, the gap in r²SCAN usually opens at the 4f levels, and was 4 to 8 times too narrow in our tests on five oxides.", "With spin–orbit coupling a gap in r²SCAN is usually too narrow, so it needn't be nearer the real one than the gap without.", "r²SCAN can choose the wrong magnetic order, or give one to a crystal that really has none."], "caution": "Some of these results are doubtful; see the notes after them.", "structure": {"cell": {"a": 7.543, "b": 10.844, "c": 8.601, "beta": 107.43}, "sites": [["K", "4e", 0.1715, 0.1792, 0.0686], ["Yb", "4e", 0.2323, 0.5951, 0.2532], ["P", "4e", 0.131, 0.6028, 0.8139], ["P", "4e", 0.4461, 0.6437, 0.6939], ["O", "4e", 0.0124, -0.0017, 0.2099], ["O", "4e", 0.0717, 0.7298, 0.74], ["O", "4e", 0.1344, 0.5962, 0.9893], ["O", "4e", 0.3337, 0.6132, 0.5207], ["O", "4e", 0.3404, 0.5775, 0.8104], ["O", "4e", 0.3612, 0.087, 0.7572], ["O", "4e", 0.4581, 0.7197, 0.2358]], "relaxed_in": "r²SCAN", "starting_structure": "a measured one from the Crystallography Open Database"}, "values": {"gap_slope_with_pressure_meV_per_GPa": 9.4, "gap_slope_with_log_volume_eV": -0.34, "least_direct_gap_slope_with_log_volume_eV": -0.38, "log_moment_slope_with_log_volume": 0.0, "hydrostatic_bulk_modulus_GPa": 35.6}, "ground_state": {"method": "r²SCAN", "program": "dft", "energy_above_hull_meV_per_atom": 0, "band_gap_eV": 0.93, "band_gap_with_spin_orbit_eV": 0.76, "magnetic_order": "ferromagnetic", "kind_of_order_is_decided_in_this_method": false}, "notes_on_the_results": {"notes": ["With 2% less and more volume (steps of 0.02 in ln V), and the shape and atoms relaxed, in the same magnetic order, the pressure changes by +0.74 and −0.69 GPa, which is a bulk modulus of 35.6 GPa. Each 1% of volume changes a by 0.59%, b by 0.22% and c by 0.28%, and the angles too.", "The r²SCAN gap changes by +7 meV when squeezed and by −6 meV when stretched, so dE/d ln V is −0.34 eV and dE/dP is 9.4 meV per GPa.", "The least direct gap changes by +8 meV when squeezed and by −7 meV when stretched, so its dE/d ln V is −0.38 eV and its dE/dP is 10.6 meV per GPa.", "The integral of the spin density's size, which is 0.09 μB per atom, changes by 0.00% when squeezed and by 0.00% when stretched, so d ln m/d ln V is 0.00. The net moment doesn't change.", "A slope of under 1 eV in the volume is within the method's error, so even its sign is unsure.", "The remaining notes are on the crystal's structure and ground state.", "The magnetic order is undecided, since the lowest states are too close to rank with confidence.", "The gap depends on the order: in r²SCAN and on the same k-points, another state, with opposed spins and no net moment, has a gap that is 0.07 eV wider.", "The ground state's band edges weren't searched for again with spin–orbit coupling, so its gap with that may be too wide."]}, "run_times": {"this_property": ["r²SCAN relaxation in a fixed cell, 9 runs (44 atoms, 60 k-points, spin-polarised): from 5.7 min (4 steps) to 23 min (10 steps) on 16 vCPUs (AMD EPYC), summing to 2.0 h.", "r²SCAN single point with band energies, 3 runs (44 atoms, 60 k-points, bands at 58 k-points, spin-polarised): 93 s to 1.8 min each on 16 vCPUs (AMD EPYC), summing to 5.0 min.", "Together these used 33 vCPU-hours."]}}